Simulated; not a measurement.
{"formula": "SrY2Sn2", "space_group": "P4/mbm", "property": "electric field gradients and quadrupole couplings", "method": {"name": "r²SCAN", "program": "dft", "known_error": "These runs use the DFT code's usual PAW data, as the ground state did."}, "notes": ["The gradients are for atoms at rest. Vzz is the tensor's principal value of largest size. A coupling is the size of eQVzz/h, for the isotope's tabulated quadrupole moment Q (Stone, IAEA, INDC(NDS)-0833, 2021).", "Spin–orbit coupling is left out, which can move the gradients at and beside Sn. In our tests it moved some heavy elements' by next to nothing, and Bi's in Bi₂Se₃ by over half.", "The gradients are those of the magnetic state, whose order, uneven filling of the orbitals or slight distortion can give a site a gradient or an asymmetry that the structure's symmetry forbids. Where it makes a site's atoms differ, the largest is given. An NQR line leaves out the hyperfine field of that order, which would split it."], "caution": "Some of these results are doubtful; see the notes after them.", "structure": {"cell": {"a": 8.294, "c": 4.46}, "sites": [["Y", "4g", 0.1738, 0.6738, 0], ["Sr", "2b", 0, 0, 0.5], ["Sn", "4h", 0.3771, 0.8771, 0.5]], "relaxed_in": "r²SCAN", "starting_structure": "a guess, made by putting other elements into a structure that a learned potential had relaxed, and scaling its cell"}, "values": {"sites": {"Y": {"Vzz_1e21_V_per_m2": 2.48, "asymmetry": 0.04}, "Sr": {"Vzz_1e21_V_per_m2": 2.29, "asymmetry": 0.26, "Vzz_axis": "along c", "isotope": "87Sr", "quadrupole_coupling_size_MHz": 16.9, "highest_NQR_line_MHz": 2.8}, "Sn": {"Vzz_1e21_V_per_m2": 18.0, "asymmetry": 0.21}}}, "ground_state": {"method": "r²SCAN", "program": "dft", "energy_above_hull_meV_per_atom": 202, "magnetic_order": "antiferromagnetic"}, "notes_on_the_results": {"notes": ["At Y and Sn, a coarser mesh of k-points may change the gradient by up to a quarter, or by 0.04 × 10²¹ V/m² where it is small.", "The remaining notes are on the crystal's structure and ground state.", "Only some starts reach its moments, and DFT often gives such a metal moments that the real one lacks, so this one's may not be real.", "In its magnetic order, a distortion strains the crystal by up to 0.3%, which is averaged out in the structure that is given."]}, "run_times": {"this_property": ["r²SCAN single point with electric field gradients (10 atoms, 1,274 k-points, spin-polarised): 3.9 min on 16 vCPUs (Intel Xeon).", "r²SCAN single point with electric field gradients on a coarser k-mesh as a check (10 atoms, 648 k-points, spin-polarised): 4.9 min on 16 vCPUs (Intel Xeon).", "Together these used 2.4 vCPU-hours."]}}